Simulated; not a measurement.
{"formula": "CsRh(SO4)2", "space_group": "P-3", "property": "electric field gradients and quadrupole couplings", "method": {"name": "r²SCAN", "program": "dft", "known_error": "In our tests on 74 crystals, 83 quadrupole couplings of various elements lay typically 10% from the measured ones, and within 25% four times in five, though small ones can be far off."}, "notes": ["The gradients are for atoms at rest. Vzz is the tensor's principal value of largest size. A coupling is the size of eQVzz/h, for the isotope's tabulated quadrupole moment Q (Stone, IAEA, INDC(NDS)-0833, 2021). A site's number counts its element's sites in the structure's order.", "The remaining notes are on the crystal's structure and ground state.", "In our tests on compounds of Rh, Ir, Pd, Pt or Au with oxygen or a halogen, the gap in r²SCAN was typically 30 to 50% narrower than HSE06's, which may itself be too wide."], "structure": {"cell": {"a": 4.78, "c": 9.047}, "sites": [["Cs", "1a", 0, 0, 0], ["Rh", "1b", 0, 0, 0.5], ["S", "2d", "1/3", "2/3", 0.3118], ["O", "2d", "1/3", "2/3", 0.151], ["O", "6g", 0.0486, 0.3607, 0.3647]], "relaxed_in": "r²SCAN", "starting_structure": "a calculated one, made by putting other elements into a structure from the Materials Project or the Crystallography Open Database and relaxing it with the learned potential PET-OMat"}, "values": {"sites": {"Cs": {"Vzz_1e21_V_per_m2": 3.86, "asymmetry": 0.0, "isotope": "133Cs", "quadrupole_coupling_size_MHz": 0.32, "highest_NQR_line_MHz": 0.069}, "Rh": {"Vzz_1e21_V_per_m2": -2.03, "asymmetry": 0.0}, "S": {"Vzz_1e21_V_per_m2": -2.91, "asymmetry": 0.0, "isotope": "33S", "quadrupole_coupling_size_MHz": 4.88, "highest_NQR_line_MHz": 2.44}, "O1": {"Vzz_1e21_V_per_m2": 12.8, "asymmetry": 0.0, "Vzz_axis": "along c (towards a neighbouring S)", "isotope": "17O", "quadrupole_coupling_size_MHz": 7.95, "highest_NQR_line_MHz": 2.38}, "O2": {"Vzz_1e21_V_per_m2": 15.3, "asymmetry": 0.45, "Vzz_axis": "towards a neighbouring S", "isotope": "17O", "quadrupole_coupling_size_MHz": 9.46, "highest_NQR_line_MHz": 2.73}}}, "ground_state": {"method": "r²SCAN", "program": "dft", "energy_above_hull_meV_per_atom": 0, "magnetic_order": "none"}, "notes_on_the_results": {"notes": ["By Löwdin's projections, O1's p orbital along the axis of Vzz holds 1.44 electrons, and the two across it 1.75 each on average; O2's p orbital along the axis of Vzz holds 1.41 electrons, and the two across it 1.77 each on average. These counts move charge from anions to cations, so they compare only between sites with like neighbours, and to about 0.03 electron. In our tests such counts followed large changes of a gradient, but not always those of about 10%."]}, "run_times": {"this_property": ["r²SCAN single point with electric field gradients (12 atoms, 243 k-points): 15 s on 4 vCPUs (Intel Xeon).", "r²SCAN single point (12 atoms, 243 k-points): 16 s on 4 vCPUs (Intel Xeon).", "Together these used 2.1 vCPU-minutes."]}}